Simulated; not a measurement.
{"formula": "MgHf2O5", "space_group": "Cmcm", "property": "point defect", "of": {"defect": "Nb on Hf's site"}, "method": {"name": "DD-RSH-CAM supercell at one k-point, with the atoms held where r²SCAN left them after a search in PBEsol, and corrected for its size", "program": "VASP 6.6.1, with our DFT code for the band gap and the permittivities, and pydefect 0.10.1 for the correction", "known_error": "Seventeen donors' levels were 0.19 eV from measured ones on average, but the six deeper than 0.1 eV were 0.4 off and the worst 1.7."}, "notes": ["Charges from +1 to −3 were calculated, in a supercell of 80 atoms whose images lie 10.3 Å apart. There, at one mean-value k-point, away from Γ, VASP relaxed 21 defect structures with PBEsol, and then, with r²SCAN, the best at each charge that the defect held. A relaxation stops, often at its first step in the second functional, once it is predicted to gain under 4 meV more in the first or 8 meV in the second, and that gain is counted. One that runs out of steps may have up to 50 meV left. The size correction (after Kumagai and Oba) uses a static permittivity of 11.0 to 13.0 by axis.", "Where Nb has a partly filled d or f shell, its levels are less sure, since its structures and spins come from semilocal functionals, and a hybrid too can misplace such a shell.", "Each charge's spin was chosen at a k-point that splits degenerate levels, and in PBEsol unless another came close there, so a higher one may be the true one. Only the nearest neighbours are listed, so longer bonds may be left out.", "The remaining notes are on the crystal's structure and ground state.", "The gap in r²SCAN is typically 20 to 30% too narrow, by our tests."], "caution": "Some of these results are doubtful; see the notes after them.", "structure": {"cell": {"a": 3.953, "b": 10.297, "c": 10.407}, "sites": [["Mg", "4c", 0, 0.1854, 0.25], ["Hf", "8f", 0, 0.1369, 0.5684], ["O", "4c", 0, 0.7717, 0.25], ["O", "8f", 0, 0.0491, 0.1136], ["O", "8f", 0, 0.3063, 0.0672]], "relaxed_in": "r²SCAN", "starting_structure": "a guess, made by putting other elements into another crystal's structure, and relaxing or resizing it with learned potentials"}, "values": {"host_band_gap_eV": 8.06, "stable_charges": [1, 0, -1, -2], "transition_levels": [{"charges": "+1/0", "above_valence_band_eV": 4.87, "below_conduction_band_eV": 3.19}, {"charges": "0/-1", "above_valence_band_eV": 6.21, "below_conduction_band_eV": 1.85}, {"charges": "-1/-2", "above_valence_band_eV": 7.58, "below_conduction_band_eV": 0.48}]}, "ground_state": {"method": "r²SCAN", "program": "our DFT code", "energy_above_hull_meV_per_atom": 42, "magnetic_order": "none"}, "notes_on_the_results": {"notes": ["VASP then ran DD-RSH-CAM on five of the defect's structures and on the perfect cell, with the atoms held. Those are the states that were stable in r²SCAN or might become so, with any other spin that lay lowest in PBEsol but that neither of the two could hold, and the hybrid hasn't tested any other charge. The valence-band top is the perfect cell's highest level, moved by r²SCAN's step from its k-point to the true top, and the gap of 8.1 eV is DD-RSH-CAM's by our DFT code. These values leave out spin–orbit coupling, which hardly changes the ground state's gap. DD-RSH-CAM's share of exact exchange falls from 100% at short range to 28% at long range, which is the inverse of the crystal's electronic permittivity, and is half way between at 0.3 Å. Where a band edge is made of d levels whose shell isn't full, DD-RSH-CAM's gap can be far too wide: by 1 to 3 eV in the monoxides from MnO to NiO (Liu et al., 2020, J. Phys.: Condens. Matter 32, 015502). In our tests it is 0.7 eV too wide in TiO₂, whose shell is empty, and in LiCoO₂, whose cobalt has no moment, it is 6.5 eV where HSE06 gives 4.2.", "As the Fermi level rises through the gap, the defect's charge goes from +1 to 0, then −1, then −2. (+1/0) lies 4.87 eV above the valence-band top and 3.19 eV below the conduction-band bottom. (0/−1) lies 6.21 eV above the valence-band top and 1.85 eV below the conduction-band bottom. (−1/−2) lies 7.58 eV above the valence-band top and 0.48 eV below the conduction-band bottom.", "Counting from the valence-band top, the study from r²SCAN's energies, in HSE06's gap of 6.5 eV, has (+1/0) at 4.12 eV; (0/−1) at 5.19 eV; (−1/−2) at 6.18 eV. That puts (+1/0) 2.33 eV, (0/−1) 1.26 eV and (−1/−2) 0.27 eV below HSE06's conduction-band bottom.", "At a charge of +1, it has 6 O at 1.88 to 2.20 Å, where Hf had 6 O at 1.97 to 2.24 Å. At a charge of 0, with one unpaired electron and 91% of the atoms' spin on one Nb, it has 6 O at 1.91 to 2.25 Å, where Hf had 6 O at 1.97 to 2.24 Å. At a charge of −1, with two unpaired electrons and 94% of the atoms' spin on one Nb, it has 6 O at 2.03 to 2.39 Å, where Hf had 6 O at 1.97 to 2.24 Å. At a charge of −2, with three unpaired electrons and 87% of the atoms' spin on one Nb, it has 6 O at 2.12 to 2.45 Å, where Hf had 6 O at 1.97 to 2.24 Å.", "In r²SCAN another spin lay about as low at a charge of −2. The hybrid may not have been run with that spin, so such a charge may be more stable than it seems here.", "In the study in r²SCAN, the last electron at a charge of −2 is bound hardly more deeply, if at all, than one that traps itself in the perfect crystal, which gains 0.32 eV with its self-interaction avoided. So it may belong or pass to the host, and that charge may not be stable."]}, "run_times": {"this_property": ["Our DFT code, r²SCAN DFPT permittivity and Born charges with their ground state (16 atoms, 48 k-points, further k-points of its own for the field's response): 12 s on 16 vCPUs (AMD EPYC).", "Our DFT code, RPA@r²SCAN dielectric matrix at one q-point with its ground state (16 atoms, 3 k-points, 884 empty bands, 150 eV screening cutoff): 17 s on 16 vCPUs (AMD EPYC).", "Our DFT code, DD-RSH-CAM single point (16 atoms, 24 k-points): 47 s on 16 vCPUs (AMD EPYC).", "Our DFT code, DD-RSH-CAM's screened stand-in single point with band energies (16 atoms, 24 k-points, bands at 2 k-points): 59 s on 16 vCPUs (AMD EPYC).", "Our DFT code, r²SCAN single point (16 atoms, 48 k-points): 11 s on 4 vCPUs (AMD EPYC).", "Our DFT code, HSE06 single point with band energies (16 atoms, 24 k-points, bands at 2 k-points): 48 s on 16 vCPUs (AMD EPYC).", "Our DFT code, r²SCAN single point with band energies (16 atoms, 96 k-points, bands at 4 k-points): 11 s on 4 vCPUs (AMD EPYC).", "Our DFT code, r²SCAN DFPT Γ-point phonons, permittivity and Born charges with their ground state (16 atoms, 48 k-points, further k-points of its own for the field's response): 34 s on 16 vCPUs (AMD EPYC).", "pydefect, finite-size charge corrections, 27 runs: 2 to 3 s each on 4 vCPUs (AMD EPYC), summing to 77 s.", "Its runs, timed or not, include those on the perfect crystal, and the semilocal search for the defect's structures."]}}